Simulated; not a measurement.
{"formula": "LaPdSb2", "space_group": "P4/nmm", "property": "phonon-limited electrical resistivity", "method": {"name": "Harmonic phonons and their coupling to the electrons by linear response in r²SCAN, without spin–orbit coupling, and then the Boltzmann equation, whose result our own script scales to the converged plasma energy", "program": "dft", "known_error": "In our tests it gave 0.35 to 1.6 times the measured resistivities of 37 compounds, and typically 0.85 times."}, "notes": ["The mesh of phonons stands for a supercell 13 Å wide. The electrons' smearing of 0.4 eV, with which the phonons were calculated, can hide a weak charge-density wave. For the sums over the Fermi surface, the phonons and their coupling were interpolated onto a much denser mesh.", "The resistivity that is given without an axis is the inverse of the conductivity's mean over directions, the mean free path is a mean too, and the plasma energy a root mean square.", "In our tests on 20 superconductors, λ in r²SCAN was typically 1.5 times the value inferred from experiment."], "caution": "Some of these results are doubtful; see the notes after them.", "structure": {"origin_choice": 2, "cell": {"a": 4.502, "c": 10.105}, "sites": [["La", "2c", 0.25, 0.25, 0.2492], ["Pd", "2a", 0.75, 0.25, 0], ["Sb", "2b", 0.75, 0.25, 0.5], ["Sb", "2c", 0.25, 0.25, 0.8557]], "relaxed_in": "r²SCAN+rVV10", "starting_structure": "a calculated one from the Materials Project"}, "values": {"resistivity_300K_microohm_cm": 96, "resistivity_by_axis_300K_microohm_cm": {"a": 70, "c": 410}, "resistivity_rise_300K_percent_per_K": 0.34, "resistivity_77K_microohm_cm": 22, "resistivity_of_8nm_wire_along_best_of_three_axes_300K_microohm_cm": 89, "current_weighted_mean_free_path_300K_nm": 2.6, "drude_lifetime_300K_fs": 3.6, "electronic_thermal_conductivity_by_wiedemann_franz_300K_W_per_m_K": 7.6, "plasma_energy_eV": 3.7, "plasma_energy_by_axis_eV": {"a": 4.4, "c": 1.8}, "root_mean_square_fermi_speed_1e6_m_per_s": 0.43, "states_of_both_spins_at_fermi_level_per_eV_per_atom": 0.74, "electron_phonon_coupling_lambda": 1.58, "transport_electron_phonon_coupling": 1.35, "phonon_energy_below_which_half_of_the_transport_coupling_lies_meV": 5.4, "phonon_energy_below_which_half_of_the_resistivity_at_77K_lies_meV": 4.4}, "ground_state": {"method": "r²SCAN+rVV10", "program": "dft", "energy_above_hull_meV_per_atom": 10, "magnetic_order": "none"}, "notes_on_the_results": {"notes": ["The values aren't for the structure given, but for the one to which it relaxes again in r²SCAN without dispersion forces, where its volume is 1.7% larger.", "The density of states is averaged over much less than 0.1 eV, and a mean over that range differs from it.", "In μΩ cm, the resistivity is 1207 times the transport coupling, λ_tr, over the square of the plasma energy in eV, times 0.99 for how fully 300 K excites the phonons, and times 0.83 for the rest: the current favours the states that scatter least, and the bands change within kT of the Fermi level. The rise with temperature and the value at 77 K are by Ziman's formula, which at 77 K lay 10 to 80% above the full Boltzmann equation in our tests.", "The mean free path is so short that a real crystal's resistivity would begin to saturate, below the value given. The wire is a square one along a, the best of three directions at right angles, whose walls scatter every electron diffusely. Wires in other directions may differ: in our two tests on cubic metals, they gave up to 7% more in NiAl, and about twice as much in ReO₃.", "The mean free path isn't scaled to the converged plasma energy, and its convergence with the mesh for the Fermi surface wasn't checked. With an eighth of the points on the mesh for the Fermi surface, the resistivity comes out within 1%, and the wire's differs by under 1%. The full mesh's density of states is within 3% of the converged one. The phonons' own mesh wasn't refined. At q = (0, 0, 0.5), q = (0.5, 0, 0.5) and q = (0.5, 0.5, 0.5) in the reciprocal axes of the cell that is given, where a distortion would double the primitive cell, the phonons are merely interpolated, so an instability there could be missed.", "Its λ is over 1.3, and one so large is often overstated. In our test, three compounds with one got about two to four times the λ that measurements give. The resistivity rises with λ. Spin fluctuations are left out, and if they are strong here they would add to the resistivity."]}, "run_times": {"this_property": ["r²SCAN single point, 2 runs (8 atoms): 8 s (75 k-points) and 19 s (432 k-points) on 4 vCPUs (AMD EPYC).", "r²SCAN relaxation (8 atoms, 192 k-points, 5 steps): 22 s on 4 vCPUs (AMD EPYC).", "r²SCAN relaxation (8 atoms, 432 k-points, 4 steps): 10 s on 16 vCPUs (AMD EPYC).", "r²SCAN DFPT electron–phonon coupling with its ground state, Boltzmann resistivity and Eliashberg equations (8 atoms, 216 k-points, 8-point q-mesh, 4,096-point fine k- and q-mesh): 17 min on 60 vCPUs (Intel Xeon).", "Together these used 17 vCPU-hours."]}}